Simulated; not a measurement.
{"formula": "Nd2Ta2O7Cl2", "space_group": "C2/m", "property": "electronic permittivity and Born charges", "method": {"name": "HSE06 perturbation theory, with the ions held, on the structure from r²SCAN", "program": "our DFT code", "known_error": "In our tests of HSE06 on 19 crystals without moments, the electronic permittivity was typically 2% from the measured one, and at worst 35% too low, but no tested crystal had 4f in the core."}, "notes": ["The indices and the reflectance, at normal incidence, hold well below the gap and above the vibrations, and the polarisability is by Clausius and Mossotti's relation. A single permittivity is a mean over directions, and the single index and the reflectance follow from the mean electronic permittivity. The principal indices are listed lowest first, and the birefringence is their spread.", "Tensors have x along a and y in the plane of a and b, and a Born tensor is that of the atom at its site's listed position, with a row for each direction of the field. An element's sites are numbered in the structure's order.", "The structure's stability wasn't tested in HSE06.", "The values leave out spin–orbit coupling.", "The remaining notes are on the crystal's structure and ground state.", "Nd is calculated as trivalent, with its 4f electrons held in the core, so their moment and levels are left out. Its PAW file is pslibrary's, regenerated with an added f projector that was set by agreement with VASP.", "The gap in r²SCAN is usually too narrow, but the 4f levels that are left out, above all Pr's and Tb's, can really lie inside a wide gap, and make the real one narrower still.", "The ground state's values with spin–orbit coupling are our DFT code's without it, plus the changes that VASP finds in r²SCAN, since our DFT code can't add it with our PAW files that hold 4f electrons in the core."], "structure": {"cell": {"a": 15.408, "b": 3.923, "c": 6.912, "beta": 113.61}, "sites": [["Nd", "4i", 0.3085, 0, 0.3358], ["Ta", "4i", 0.0344, 0, 0.2977], ["O", "2a", 0, 0, 0], ["O", "4i", 0.0809, 0, 0.6528], ["O", "4i", 0.1741, 0, 0.4298], ["O", "4i", 0.4553, 0, 0.6638], ["Cl", "4i", 0.3219, 0, 0.9333]], "relaxed_in": "r²SCAN", "starting_structure": "a calculated one from the Materials Project"}, "values": {"electronic_permittivity": 4.27, "refractive_index": 2.07, "principal_refractive_indices": [2.036, 2.07, 2.096], "birefringence": 0.06, "reflectance_below_the_gap": 0.121, "electronic_polarisability_Å3_per_formula_unit": 23.8, "electronic_permittivity_tensor": [[4.17, 0, -0.05], [0, 4.39, 0], [-0.05, 0, 4.26]], "born_charges_e": [{"site": "Nd", "mean": 4.01, "tensor": [[4.08, 0, 0.1], [0, 4.0, 0], [0.1, 0, 3.95]]}, {"site": "Ta", "mean": 6.95, "tensor": [[6.35, 0, -0.57], [0, 7.84, 0], [-0.44, 0, 6.67]]}, {"site": "O1", "mean": -2.98, "tensor": [[-1.22, 0, 0.98], [0, -1.22, 0], [0.89, 0, -6.5]]}, {"site": "O2", "mean": -2.6, "tensor": [[-3.7, 0, 0.66], [0, -1.98, 0], [0.6, 0, -2.13]]}, {"site": "O3", "mean": -2.65, "tensor": [[-3.76, 0, -0.41], [0, -2.22, 0], [-0.4, 0, -1.97]]}, {"site": "O4", "mean": -3.0, "tensor": [[-1.47, 0, -0.18], [0, -5.83, 0], [-0.26, 0, -1.69]]}, {"site": "Cl", "mean": -1.22, "tensor": [[-0.89, 0, -0.09], [0, -1.2, 0], [-0.04, 0, -1.58]]}]}, "ground_state": {"method": "r²SCAN", "program": "our DFT code", "energy_above_hull_meV_per_atom": 0, "magnetic_order_without_4f_moments": "none"}, "notes_on_the_results": {"notes": ["The field's first k-mesh was too coarse, so HSE06's response is from a finer one."]}, "run_times": {"this_property": ["Our DFT code, HSE06 single point (13 atoms, 15 k-points): 26 s on 16 vCPUs (AMD EPYC).", "Our DFT code, HSE06 DFPT permittivity and Born charges with their ground state, 2 runs (13 atoms): 2.8 min (15 k-points) and 10 min (48 k-points) on 16 vCPUs (AMD EPYC).", "Together these used 3.6 vCPU-hours."]}}